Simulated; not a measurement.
{"formula": "La6Ni2Rh", "space_group": "P2_1/c", "property": "electric field gradients and quadrupole couplings", "method": {"name": "r²SCAN", "program": "our DFT code", "known_error": "In our tests on 74 crystals, 83 quadrupole couplings of various elements lay typically 10% from the measured ones, and within 25% four times in five, though small ones can be far off."}, "notes": ["The gradients are for atoms at rest. Vzz is the tensor's principal value of largest size. A coupling is the size of eQVzz/h, for the isotope's tabulated quadrupole moment Q (Stone, IAEA, INDC(NDS)-0833, 2021). A site's number counts its element's sites in the structure's order.", "The gradient at Ni is less sure than the known error says. In our repeats of gradients over 0.3 × 10²¹ V/m² that passed our other checks, our DFT code's and VASP's sizes differed by over a quarter at 17 of 48 sites of Ni and 12 of 44 of Ir, against 4% of all others."], "caution": "Some of these results are doubtful; see the notes after them.", "values": {"sites": {"La1": {"Vzz_1e21_V_per_m2": -5.75, "asymmetry": 0.93, "Vzz_axis": "at 44° to its shortest bond (to Ni)", "isotope": "139La", "quadrupole_coupling_size_MHz": 28.6, "highest_NQR_line_MHz": 5.57}, "La2": {"Vzz_1e21_V_per_m2": 3.67, "asymmetry": 0.81, "Vzz_axis": "at 66° to its shortest bond (to Rh)", "isotope": "139La", "quadrupole_coupling_size_MHz": 18.3, "highest_NQR_line_MHz": 3.64}, "La3": {"Vzz_1e21_V_per_m2": 5.75, "asymmetry": 0.85, "Vzz_axis": "at 71° to its shortest bond (to Rh)", "isotope": "139La", "quadrupole_coupling_size_MHz": 28.7, "highest_NQR_line_MHz": 5.67}, "Ni": {"Vzz_1e21_V_per_m2": -6.37, "asymmetry": 0.41, "isotope": "61Ni", "quadrupole_coupling_size_MHz": 25.0, "highest_NQR_line_MHz": 12.8}, "Rh": {"Vzz_1e21_V_per_m2": 4.85, "asymmetry": 0.64}}}, "structure": {"cell": {"a": 6.853, "b": 7.308, "c": 12.32, "beta": 119.69}, "sites": [["La", "4e", 0.0827, 0.0694, 0.2502], ["La", "4e", 0.2701, 0.6774, 0.0881], ["La", "4e", 0.4013, 0.1824, 0.0742], ["Ni", "4e", 0.3303, 0.1067, 0.7829], ["Rh", "2a", 0, 0, 0]], "relaxed_in": "r²SCAN", "starting_structure": "a calculated one from the Alexandria database"}, "ground_state": {"method": "r²SCAN", "program": "our DFT code", "energy_above_hull_meV_per_atom": 51, "magnetic_order": "none"}, "notes_on_the_results": {"notes": ["At Ni and Rh, a coarser mesh of k-points may change the gradient by up to a quarter, or by 0.04 × 10²¹ V/m² where it is small.", "Where the asymmetry is near 1, Vzz's sign and axis say little."]}, "run_times": {"this_property": ["Our DFT code, r²SCAN single point with electric field gradients, 2 runs (18 atoms): 32 s (180 k-points) and 73 s (360 k-points) on 16 vCPUs (Intel Xeon)."]}}